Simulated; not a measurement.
{"formula": "Ca2MgMoO6", "space_group": "P2_1/c", "property": "infrared spectrum", "method": {"name": "r²SCAN, from the harmonic vibrations at Γ and the Born charges", "program": "dft", "known_error": "In our tests of r²SCAN on 200 measured infrared and Raman lines of 41 crystals, half of the frequencies were within 1.6% and nine in ten within 7%, soft ones worst, but no intensity was compared with a measurement."}, "notes": ["By symmetry, the optical modes are 12Ag + 12Bg, seen in Raman spectra alone; and 17Au + 16Bu, seen in infrared spectra alone.", "Only a few kinds of bond are examined in naming a mode's motion, so it may also stretch others.", "The lines are at their harmonic, transverse frequencies. Stability away from Γ wasn't calculated. Intensities are areas, averaged over directions and for a mole of the formula as it's written. A relative one has the largest as 100, and is null where symmetry forbids the line. Brackets give the direction of the field that is absorbed. Only the main shares of the kinetic energy are given.", "The remaining notes are on the crystal's structure and ground state.", "The gap in r²SCAN is typically 20 to 30% too narrow, by our tests."], "caution": "Some of these results are doubtful; see the notes after them.", "values": {"infrared_active_lines": 33, "strongest_line_cm-1": 339, "its_intensity_km_per_mol": 1171, "total_intensity_km_per_mol": 11183, "highest_polar_longitudinal_frequency_cm-1": 774, "lines": [{"frequency_cm-1": 106, "symmetry": "Au (∥ b)", "relative_intensity": 0, "raman_active": false, "kinetic_energy": "Mo 46%, Ca 30%, O 22%"}, {"frequency_cm-1": 123, "symmetry": "Bu (⊥ b)", "relative_intensity": 0, "raman_active": false, "kinetic_energy": "Mo 51%, Ca 35%"}, {"frequency_cm-1": 143, "symmetry": "Au (∥ b)", "relative_intensity": 2, "raman_active": false, "kinetic_energy": "Ca 79%"}, {"frequency_cm-1": 152, "symmetry": "Ag", "relative_intensity": null, "raman_active": true, "kinetic_energy": "O 76%, Ca 24%"}, {"frequency_cm-1": 158, "symmetry": "Bu (⊥ b)", "relative_intensity": 39, "raman_active": false, "kinetic_energy": "O 48%, Ca 45%"}, {"frequency_cm-1": 174, "symmetry": "Ag", "relative_intensity": null, "raman_active": true, "kinetic_energy": "Ca 88%"}, {"frequency_cm-1": 177, "symmetry": "Bg", "relative_intensity": null, "raman_active": true, "kinetic_energy": "Ca 74%, O 26%"}, {"frequency_cm-1": 178, "symmetry": "Au (∥ b)", "relative_intensity": 0, "raman_active": false, "kinetic_energy": "Mo 58%, O 23%"}, {"frequency_cm-1": 188, "symmetry": "Ag", "relative_intensity": null, "raman_active": true, "kinetic_energy": "Ca 84%, O 16%"}, {"frequency_cm-1": 190, "symmetry": "Au (∥ b)", "relative_intensity": 2, "raman_active": false, "kinetic_energy": "Ca 42%, O 32%, Mo 17%"}, {"frequency_cm-1": 192, "symmetry": "Bu (⊥ b)", "relative_intensity": 25, "raman_active": false, "kinetic_energy": "Ca 54%, Mo 19%"}, {"frequency_cm-1": 200, "symmetry": "Bg", "relative_intensity": null, "raman_active": true, "kinetic_energy": "O 79%, Ca 21%"}, {"frequency_cm-1": 207, "symmetry": "Bg", "relative_intensity": null, "raman_active": true, "kinetic_energy": "O 87%"}, {"frequency_cm-1": 209, "symmetry": "Bu (⊥ b)", "relative_intensity": 35, "raman_active": false, "kinetic_energy": "Ca 51%, O 37%"}, {"frequency_cm-1": 213, "symmetry": "Bg", "relative_intensity": null, "raman_active": true, "kinetic_energy": "Ca 75%, O 25%"}, {"frequency_cm-1": 226, "symmetry": "Au (∥ b)", "relative_intensity": 59, "raman_active": false, "kinetic_energy": "Ca 54%, O 36%"}, {"frequency_cm-1": 249, "symmetry": "Bg", "relative_intensity": null, "raman_active": true, "kinetic_energy": "Ca 81%, O 19%"}, {"frequency_cm-1": 254, "symmetry": "Ag", "relative_intensity": null, "raman_active": true, "kinetic_energy": "Ca 74%, O 26%"}, {"frequency_cm-1": 255, "symmetry": "Au (∥ b)", "relative_intensity": 5, "raman_active": false, "kinetic_energy": "O 56%, Mg 18%"}, {"frequency_cm-1": 266, "symmetry": "Ag", "relative_intensity": null, "raman_active": true, "kinetic_energy": "O 89%"}, {"frequency_cm-1": 269, "symmetry": "Au (∥ b)", "relative_intensity": 30, "raman_active": false, "kinetic_energy": "O 41%, Mg 36%"}, {"frequency_cm-1": 273, "symmetry": "Bu (⊥ b)", "relative_intensity": 49, "raman_active": false, "kinetic_energy": "O 71%"}, {"frequency_cm-1": 285, "symmetry": "Au (∥ b)", "relative_intensity": 5, "raman_active": false, "kinetic_energy": "O 85%"}, {"frequency_cm-1": 289, "symmetry": "Bu (⊥ b)", "relative_intensity": 65, "raman_active": false, "kinetic_energy": "O 47%, Mg 26%, Mo 18%"}, {"frequency_cm-1": 312, "symmetry": "Bu (⊥ b)", "relative_intensity": 85, "raman_active": false, "kinetic_energy": "Mg 44%, O 37%"}, {"frequency_cm-1": 312, "symmetry": "Ag", "relative_intensity": null, "raman_active": true, "kinetic_energy": "O 85%"}, {"frequency_cm-1": 313, "symmetry": "Au (∥ b)", "relative_intensity": 0, "raman_active": false, "kinetic_energy": "O 54%, Mg 38%"}, {"frequency_cm-1": 314, "symmetry": "Bg", "relative_intensity": null, "raman_active": true, "kinetic_energy": "O 71%, Ca 29%"}, {"frequency_cm-1": 322, "symmetry": "Bu (⊥ b)", "relative_intensity": 29, "raman_active": false, "kinetic_energy": "O 54%, Mg 22%, Mo 16%"}, {"frequency_cm-1": 326, "symmetry": "Bu (⊥ b)", "relative_intensity": 27, "raman_active": false, "kinetic_energy": "O 59%, Ca 20%"}, {"frequency_cm-1": 339, "symmetry": "Au (∥ b)", "relative_intensity": 100, "raman_active": false, "kinetic_energy": "O 45%, Mg 44%"}, {"frequency_cm-1": 348, "symmetry": "Au (∥ b)", "relative_intensity": 18, "raman_active": false, "kinetic_energy": "O 57%, Mg 22%"}, {"frequency_cm-1": 371, "symmetry": "Bu (⊥ b)", "relative_intensity": 29, "raman_active": false, "kinetic_energy": "O 66%, Mg 26%"}, {"frequency_cm-1": 376, "symmetry": "Au (∥ b)", "relative_intensity": 4, "raman_active": false, "kinetic_energy": "Mg 52%, Mo 29%"}, {"frequency_cm-1": 387, "symmetry": "Bu (⊥ b)", "relative_intensity": 28, "raman_active": false, "kinetic_energy": "Mg 43%, O 31%, Mo 25%"}, {"frequency_cm-1": 401, "symmetry": "Bu (⊥ b)", "relative_intensity": 31, "raman_active": false, "kinetic_energy": "Mg 54%, O 25%, Mo 18%"}, {"frequency_cm-1": 404, "symmetry": "Ag", "relative_intensity": null, "raman_active": true, "kinetic_energy": "O 98%"}, {"frequency_cm-1": 419, "symmetry": "Bg", "relative_intensity": null, "raman_active": true, "kinetic_energy": "O 97%"}, {"frequency_cm-1": 447, "symmetry": "Au (∥ b)", "relative_intensity": 2, "raman_active": false, "kinetic_energy": "O 54%, Mg 24%, Mo 17%"}, {"frequency_cm-1": 451, "symmetry": "Bu (⊥ b)", "relative_intensity": 1, "raman_active": false, "kinetic_energy": "O 61%, Mg 17%"}, {"frequency_cm-1": 465, "symmetry": "Ag", "relative_intensity": null, "raman_active": true, "kinetic_energy": "O 100%"}, {"frequency_cm-1": 472, "symmetry": "Bg", "relative_intensity": null, "raman_active": true, "kinetic_energy": "O 99%"}, {"frequency_cm-1": 473, "symmetry": "Ag", "relative_intensity": null, "raman_active": true, "kinetic_energy": "O 100%"}, {"frequency_cm-1": 483, "symmetry": "Au (∥ b)", "relative_intensity": 0, "raman_active": false, "kinetic_energy": "O 72%, Mg 20%"}, {"frequency_cm-1": 492, "symmetry": "Bg", "relative_intensity": null, "raman_active": true, "kinetic_energy": "O 100%"}, {"frequency_cm-1": 555, "symmetry": "Ag", "relative_intensity": null, "raman_active": true, "kinetic_energy": "O 100%", "motion": "stretches Mo–O"}, {"frequency_cm-1": 564, "symmetry": "Bg", "relative_intensity": null, "raman_active": true, "kinetic_energy": "O 100%", "motion": "stretches Mo–O"}, {"frequency_cm-1": 569, "symmetry": "Ag", "relative_intensity": null, "raman_active": true, "kinetic_energy": "O 100%", "motion": "stretches Mo–O"}, {"frequency_cm-1": 590, "symmetry": "Bu (⊥ b)", "relative_intensity": 27, "raman_active": false, "kinetic_energy": "O 90%", "motion": "stretches Mo–O"}, {"frequency_cm-1": 592, "symmetry": "Au (∥ b)", "relative_intensity": 92, "raman_active": false, "kinetic_energy": "O 93%", "motion": "stretches Mo–O"}, {"frequency_cm-1": 607, "symmetry": "Bu (⊥ b)", "relative_intensity": 94, "raman_active": false, "kinetic_energy": "O 94%", "motion": "stretches Mo–O"}, {"frequency_cm-1": 616, "symmetry": "Au (∥ b)", "relative_intensity": 0, "raman_active": false, "kinetic_energy": "O 88%", "motion": "stretches Mo–O"}, {"frequency_cm-1": 618, "symmetry": "Bu (⊥ b)", "relative_intensity": 69, "raman_active": false, "kinetic_energy": "O 89%", "motion": "stretches Mo–O"}, {"frequency_cm-1": 655, "symmetry": "Au (∥ b)", "relative_intensity": 0, "raman_active": false, "kinetic_energy": "O 81%, Mo 17%", "motion": "stretches Mo–O"}, {"frequency_cm-1": 708, "symmetry": "Bg", "relative_intensity": null, "raman_active": true, "kinetic_energy": "O 98%", "motion": "stretches Mo–O"}, {"frequency_cm-1": 789, "symmetry": "Bg", "relative_intensity": null, "raman_active": true, "kinetic_energy": "O 100%", "motion": "stretches Mo–O"}, {"frequency_cm-1": 801, "symmetry": "Ag", "relative_intensity": null, "raman_active": true, "kinetic_energy": "O 100%", "motion": "stretches Mo–O"}]}, "structure": {"cell": {"a": 5.39, "b": 5.551, "c": 9.378, "beta": 124.97}, "sites": [["Ca", "4e", 0.236, 0.0523, 0.7479], ["Mg", "2a", 0, 0, 0], ["Mo", "2d", 0.5, 0, 0.5], ["O", "4e", 0.1698, 0.195, 0.4563], ["O", "4e", 0.2592, 0.716, 0.4511], ["O", "4e", 0.348, 0.0272, 0.2595]], "relaxed_in": "r²SCAN", "starting_structure": "a calculated one from the Alexandria database"}, "ground_state": {"method": "r²SCAN", "program": "dft", "energy_above_hull_meV_per_atom": 0, "magnetic_order": "none"}, "notes_on_the_results": {"notes": ["The second strongest line, at 607 cm⁻¹, is 94% as strong as the strongest, so a small error could make them change places.", "The Born charges, as means over directions and each element's atoms, are 2.45 for Ca, 2.80 for Mg, 7.03 for Mo and −2.46 for O. A line's dipole needn't follow from the mean Born charges, since their principal values run from −4.07 to −1.59 for O."]}, "run_times": {"this_property": ["r²SCAN DFPT Γ-point phonons, permittivity and Born charges with their ground state (20 atoms, 36 k-points, further k-points of its own for the field's response): 44 s on 16 vCPUs (AMD EPYC)."]}}